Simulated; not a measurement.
{"formula": "K2CaSi2O5(CO3)", "space_group": "P6_322", "property": "lattice thermal conductivity", "of": {"temperature_K": 600}, "method": {"name": "the phonons' Boltzmann equation with three-phonon, four-phonon and isotope scattering, and wave-like tunnelling between branches, on forces from r²SCAN", "program": "The DFT code, phono3py 4.13 and FourPhonon 1.3, with our own scripts for the force constants", "known_error": "In our tests near 300 K, some in PBEsol, crystals that were too anharmonic for this method or had imaginary modes came out at 0.3 to 4 times the measured value."}, "notes": ["The crystal is taken as perfectly ordered, and any mixing of its elements on one kind of site, as in a solid solution, would usually lower the conductivity, and greatly if their masses differ widely.", "An element's sites are numbered in the order in which the structure lists them.", "Wavevectors q are in the reciprocal axes of the conventional cell.", "The remaining notes are on the crystal's structure and ground state.", "The gap in r²SCAN is typically 20 to 30% too narrow, by our tests."], "caution": "Some of these results are doubtful; see the notes after them.", "values": {"conductivity_W_per_m_K": null}, "structure": {"cell": {"a": 5.035, "c": 17.917}, "sites": [["K", "4e", 0, 0, 0.1296], ["Ca", "2c", "1/3", "2/3", 0.25], ["Si", "4f", "1/3", "2/3", 0.0337], ["C", "2d", "1/3", "2/3", 0.75], ["O", "4f", "1/3", "2/3", 0.1216], ["O", "6g", 0.4037, 0, 0], ["O", "6h", 0.8138, 0.6276, 0.25]], "relaxed_in": "r²SCAN", "starting_structure": "a calculated one from the Open Quantum Materials Database"}, "ground_state": {"method": "r²SCAN", "program": "dft", "energy_above_hull_meV_per_atom": 0, "magnetic_order": "none"}, "notes_on_the_results": {"notes": ["The conductivity isn't settled, since the calculation gives its phonons a mean width of 13.2% of their frequencies, which is too wide for the method, whose limit is 8%. That width may be the method's error, since the crystal has stiff bonds, with phonons up to 1537 cm⁻¹, and where such bonds swing, as in a molecular ion, this method can overstate four-phonon scattering. Without four-phonon scattering, whose calculated rates are unsure once they are so high, the mean width would be 3.7%. The fitted force constants give no imaginary phonon.", "The solution itself came to 1.35 W/(m K), as a mean over directions. That and the figures below may be far off, and count as no values. In our tests, crystals that were too anharmonic mostly came out at 0.4 to 0.9 times their measured conductivities, but CuI at 4 times. The force constants were fitted to the forces in 50 randomly displaced supercells, with Born charges found by perturbation theory with r²SCAN.", "By direction, the solution came to 1.59 W/(m K) in the plane of a and b, and 0.86 along c.", "The heat capacity is 2.55 MJ/(m³ K). In displacements as large as classical thermal motion's, the cubic forces are 20% of the harmonic ones. The strongest bonds set that figure, which says little of a loosely held atom. Over all the modes, most of which carry little heat, the phonons' widths are on average 13.2% of their frequencies, and would be 3.7% without four-phonon scattering. Four-phonon collisions make 37% of the scattering of those that carry the heat.", "Half of the heat is carried by phonons below 186 cm⁻¹, and nine tenths below 655, in a spectrum that reaches 1537 and whose widest gap runs from 1167 to 1474. Half is carried by free paths of over 1.0 nm, in modes that hold 6.2% of the heat capacity. Half is carried by phonons that are faster than 2.8 km/s, and half by those that live longer than 0.41 ps. These medians follow whichever modes still carry the heat, so more scattering can raise them.", "By frequency, in steps of 100 cm⁻¹ from zero, the shares of the heat are 33, 21, 13, 5, 10, 7, 5 and 2%, with 3% above 800. By branch, counted from the lowest at each wavevector, the first 6 carry 9, 9, 8, 3, 2 and 1%, and the other 78 together 69%.", "These are the 8 modes with the largest shares of the heat on this mesh of 243 wavevectors, each with its number of equivalent wavevectors, its frequency, speed and lifetime, and their joint share: branch 3 at q = (1/9, 0, 0), ×6, 55 cm⁻¹, 5.8 km/s, 2.1 ps, 5.3%; branch 1 at q = (1/9, 0, 0), ×6, 28 cm⁻¹, 3.2 km/s, 4.0 ps, 3.1%; branch 2 at q = (1/9, 0, 1/3), ×12, 42 cm⁻¹, 3.5 km/s, 1.9 ps, 2.9%; branch 2 at q = (1/9, 0, 0), ×6, 33 cm⁻¹, 3.5 km/s, 3.1 ps, 2.9%; branch 1 at q = (1/9, 0, 1/3), ×12, 38 cm⁻¹, 3.4 km/s, 1.9 ps, 2.6%; branch 2 at q = (0, 0, 1/3), ×2, 20 cm⁻¹, 3.7 km/s, 5.9 ps, 1.6%; branch 3 at q = (1/9, 0, 1/3), ×12, 52 cm⁻¹, 3.4 km/s, 1.3 ps, 1.3%; branch 10 at q = (1/9, 0, 1/3), ×12, 92 cm⁻¹, 2.6 km/s, 1.4 ps, 0.8%. The modes nearest Γ also stand for the longer waves that the mesh misses, so their shares, and those of the lowest frequencies, depend on the mesh. The four-phonon rates are sampled at random, so the lifetime and share of a mode that is scattered mostly that way can be far off.", "It would be 58% higher without four-phonon scattering, the same with one isotope of each element, and 1% lower by relaxation times, which treat every collision as resisting the flow. Tunnelling between modes gives 50% of it, or 0.67 W/(m K), which is left out of the shares of the heat above. Our own correction for the longest sound waves, which phono3py's mesh samples poorly, gives 4% of the conductivity. In grains of 100 nm, whose walls scatter every phonon, it is 1.33 W/(m K), or 99% as much. That includes 0.67 W/(m K) of tunnelling, which was calculated again with the walls' scattering added to the modes' widths. Of the heat in those grains, tunnelling aside, half is carried below 194 cm⁻¹ and nine tenths below 655, and the lowest three branches carry 23%. With tunnelling, the conductivity within such a grain is 1.57 W/(m K) along a, 1.57 along b and 0.84 along c. Tunnelling isn't calculated again for the mean values without four-phonon scattering and with one isotope of each element, but is held at 0.67 W/(m K).", "By the fitted force constants, the lowest optical mode at Γ is 41 cm⁻¹, moving the atoms mostly perpendicular to c, with 60% of its kinetic energy on O (54% on O2), 24% on Si and 11% on K; and the lowest mode of the waves that double the cell, at A, is 26 cm⁻¹, moving the atoms mostly perpendicular to c, with 47% of its kinetic energy on O (33% on O2), 23% on Si and 20% on K. Under 40 cm⁻¹ the fit can be off by tens of cm⁻¹, and can hide a weak instability. A mode can be low because its atoms are heavy, so these shares needn't show which atom is held most loosely.", "At 600 K its phonons are strongly damped. Heat then also shifts their frequencies, which is left out, and can change the value by a third or more. The widths and the four-phonon share may be too high, and the conductivity too low, since the crystal has stiff bonds, with phonons up to 1537 cm⁻¹, and where such bonds swing, as in a molecular ion, this method can overstate four-phonon scattering.", "A separate calculation of its harmonic spectrum, by frozen waves, found no imaginary mode at its own wavevectors."]}, "run_times": {"this_property": ["Drawing of randomly displaced supercells: 3 s on 4 vCPUs (AMD EPYC).", "r²SCAN single point, 54 runs: from 7 s (84 atoms, 4 k-points) to 39 s (140 atoms, 4 k-points) on 16 vCPUs, summing to 17 min.", "r²SCAN DFPT permittivity and Born charges with their ground state (28 atoms, 50 k-points, further k-points of its own for the field's response): 14 s on 16 vCPUs (AMD EPYC).", "phono3py and FourPhonon, phonon Boltzmann transport with three-phonon scattering and randomly sampled four-phonon processes, after a fit of force constants to given forces (28 atoms, 243 three-phonon q-points): 3.7 min on 16 vCPUs (Intel Xeon).", "Together these used 5.6 vCPU-hours."]}}